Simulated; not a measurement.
{"series": "Core levels of the products of the adsorption of RuO4 on the metals, nitrides and oxides that meet in selective deposition", "what_changes": "the surface", "about": "These values are gathered from the members' own records, and the series may have further members that aren't given here. A pair of members is compared in the methods that have both. The methods disagree on it if two put it in opposite orders, each by more than any stated margin, and it's otherwise too close to tell if one is within that margin. Signs are counted likewise. A percentage is null where the mean size is within the margin. Agreement between methods doesn't show that they're right.", "quantities": [{"quantity": "Ru 3d5/2 binding energy from the Fermi level, in eV", "methods_and_checks": ["Plane-wave PAW DFT in VASP 6.6.1, as the difference of total energies with and without a core hole, corrected on a surface for the hole's periodic images. Each functional takes the same structure, which r²SCAN+rVV10 in our DFT code relaxed, mostly from a learned potential's proposal. Each element's binding energies are tied to one measured line, so the functionals' agreement on their size shows little, and it's their changes between members that test them. The runs have a frozen core, and on our test molecules r²SCAN's 2p shifts of Al, Si, P and S were on average 6 to 7% larger than all-electron PySCF's, by up to 0.6 eV, and some metals' were off by as large a share or more. A small shift whose initial- and final-state parts nearly cancel can be off by a larger one. A member with unlike atoms of an element gives the sort that its note names. Unless the quantity names an element, that atom can be of another element from one member to the next, as the one that binds comes first. Outside metals each face has its own zero, its vacuum level, so a change of binding energy between faces includes that of their potentials, and spectra wouldn't show it as it stands. Members can differ in their site and coverage, and their own records have the known errors."], "members": [{"member": "bare Ru(0001)", "note": "3d5/2 of Ru in O2Ru, bonded to 2 O, and to 2 Ru of the surface; its sort is unchecked against measurements", "r²SCAN": 281.15, "RPBE": 280.96, "PBEsol": 280.93}, {"member": "Ru(0001), with a quarter layer of O in hcp hollows (2×2)", "note": "3d5/2 of Ru in O2Ru, bonded to 2 O, and to 2 Ru of the surface; its sort is unchecked against measurements", "r²SCAN": 281.24, "RPBE": 281.02, "PBEsol": 280.99}, {"member": "bare Mo(110)", "note": "3d5/2 of Ru in O2Ru, bonded to 2 O, and to 4 Mo of the surface; its sort is unchecked against measurements", "r²SCAN": 279.24, "RPBE": 279.24, "PBEsol": 279.25}, {"member": "Mo(110), with half a layer of O in threefold hollows (2×1)", "note": "3d5/2 of Ru in O4Ru, bonded to 4 O, and to 2 Mo of the surface; its sort is unchecked against measurements", "r²SCAN": 281.0, "RPBE": 280.85, "PBEsol": 280.83}, {"member": "bare W(110)", "note": "3d5/2 of Ru, bonded to 4 W of the surface; its own record has a doubt; its sort is unchecked against measurements", "r²SCAN": 278.95, "RPBE": 278.94, "PBEsol": 278.95}], "agreement": {"margin": 0.1, "all methods": {"on_each_member's_sign": {"agree": 5, "disagree": 0}, "on_each_pair's_order": {"agree": 8, "disagree": 0, "too_close_to_tell": 2}}, "RPBE against r²SCAN": {"on_each_member's_sign": {"agree": 5, "disagree": 0}, "on_each_pair's_order": {"agree": 9, "disagree": 0, "too_close_to_tell": 1}, "mean_difference": -0.114, "mean_absolute_difference_as_percent_of_the_mean_size": 0.0, "mean_absolute_difference_in_changes_between_members_as_percent_of_their_mean_size": 9.6}, "PBEsol against r²SCAN": {"on_each_member's_sign": {"agree": 5, "disagree": 0}, "on_each_pair's_order": {"agree": 8, "disagree": 0, "too_close_to_tell": 2}, "mean_difference": -0.126, "mean_absolute_difference_as_percent_of_the_mean_size": 0.0, "mean_absolute_difference_in_changes_between_members_as_percent_of_their_mean_size": 11.4}}}, {"quantity": "shift from free RuO4's Ru bonded to 4 O, in eV", "methods_and_checks": ["Plane-wave PAW DFT in VASP 6.6.1, as the difference of total energies with and without a core hole, corrected on a surface for the hole's periodic images. Each functional takes the same structure, which r²SCAN+rVV10 in our DFT code relaxed, mostly from a learned potential's proposal. Each element's binding energies are tied to one measured line, so the functionals' agreement on their size shows little, and it's their changes between members that test them. The runs have a frozen core, and on our test molecules r²SCAN's 2p shifts of Al, Si, P and S were on average 6 to 7% larger than all-electron PySCF's, by up to 0.6 eV, and some metals' were off by as large a share or more. A small shift whose initial- and final-state parts nearly cancel can be off by a larger one. A member with unlike atoms of an element gives the sort that its note names. Unless the quantity names an element, that atom can be of another element from one member to the next, as the one that binds comes first. Outside metals each face has its own zero, its vacuum level, so a change of binding energy between faces includes that of their potentials, and spectra wouldn't show it as it stands. Members can differ in their site and coverage, and their own records have the known errors."], "members": [{"member": "bare Ru(0001)", "note": "3d5/2 of Ru in O2Ru, bonded to 2 O, and to 2 Ru of the surface; counted from free RuO4's Ru bonded to 4 O; its sort is unchecked against measurements", "r²SCAN": -9.45, "RPBE": -9.05, "PBEsol": -8.74}, {"member": "Ru(0001), with a quarter layer of O in hcp hollows (2×2)", "note": "3d5/2 of Ru in O2Ru, bonded to 2 O, and to 2 Ru of the surface; counted from free RuO4's Ru bonded to 4 O; its sort is unchecked against measurements", "r²SCAN": -9.2, "RPBE": -8.84, "PBEsol": -8.56}, {"member": "bare Mo(110)", "note": "3d5/2 of Ru in O2Ru, bonded to 2 O, and to 4 Mo of the surface; counted from free RuO4's Ru bonded to 4 O; its sort is unchecked against measurements", "r²SCAN": -11.77, "RPBE": -11.19, "PBEsol": -10.85}, {"member": "Mo(110), with half a layer of O in threefold hollows (2×1)", "note": "3d5/2 of Ru in O4Ru, bonded to 4 O, and to 2 Mo of the surface; counted from free RuO4's Ru bonded to 4 O; its sort is unchecked against measurements", "r²SCAN": -9.56, "RPBE": -9.13, "PBEsol": -8.86}, {"member": "bare W(110)", "note": "3d5/2 of Ru, bonded to 4 W of the surface; counted from free RuO4's Ru bonded to 4 O; its own record has a doubt; its sort is unchecked against measurements", "r²SCAN": -11.79, "RPBE": -11.25, "PBEsol": -10.97}, {"member": "Si(100)-(2×1), with one H on each dimer atom", "note": "3d5/2 of Ru in O3Ru, bonded to 3 O, and to 2 Si of the surface; counted from free RuO4's Ru bonded to 4 O; its own record has a doubt; its sort is unchecked against measurements. Its energy was slow to settle, probably as electrons drifted into a level that the hole pulls down, so every functional's value may include some or all of that transfer.", "r²SCAN": -11.2, "HSE06": -11.82, "PBEsol": -10.6}, {"member": "amorphous SiO₂ with 4.1 Si–CH₃ per nm²", "note": "3d5/2 of Ru in O4Ru, bonded to 4 O; counted from free RuO4's Ru bonded to 4 O; its own record has a doubt; its sort is unchecked against measurements. Its energy was slow to settle, probably as electrons drifted into a level that the hole pulls down, so every functional's value may include some or all of that transfer. Its values, but for PBEsol's, are from a second start, which stops sooner, with less transfer of electrons, and where a transfer is real the first may be the better.", "r²SCAN": -4.33, "HSE06": -4.3, "PBEsol": -4.26}, {"member": "α-cristobalite SiO₂(101) with 2.4 OSiMe₃ and 2.4 OH per nm²", "note": "3d5/2 of Ru in O4Ru, bonded to 4 O; counted from free RuO4's Ru bonded to 4 O; its own record has a doubt; its sort is unchecked against measurements. Its energy was slow to settle, probably as electrons drifted into a level that the hole pulls down, so every functional's value may include some or all of that transfer.", "r²SCAN": -4.75, "HSE06": -4.57, "PBEsol": -4.54}], "agreement": {"margin": 0.1, "all methods": {"on_each_member's_sign": {"agree": 8, "disagree": 0}, "on_each_pair's_order": {"agree": 26, "disagree": 0, "too_close_to_tell": 2}}, "PBEsol against r²SCAN": {"on_each_member's_sign": {"agree": 8, "disagree": 0}, "on_each_pair's_order": {"agree": 27, "disagree": 0, "too_close_to_tell": 1}, "mean_difference": 0.584, "mean_absolute_difference_as_percent_of_the_mean_size": 6.5, "mean_absolute_difference_in_changes_between_members_as_percent_of_their_mean_size": 10.1}, "RPBE against r²SCAN": {"on_each_member's_sign": {"agree": 5, "disagree": 0}, "on_each_pair's_order": {"agree": 8, "disagree": 0, "too_close_to_tell": 2}, "mean_difference": 0.462, "mean_absolute_difference_as_percent_of_the_mean_size": 4.5, "mean_absolute_difference_in_changes_between_members_as_percent_of_their_mean_size": 7.7}, "HSE06 against r²SCAN": {"on_each_member's_sign": {"agree": 3, "disagree": 0}, "on_each_pair's_order": {"agree": 3, "disagree": 0}, "mean_difference": -0.137, "mean_absolute_difference_as_percent_of_the_mean_size": 4.1, "mean_absolute_difference_in_changes_between_members_as_percent_of_their_mean_size": 11.6}}}, {"quantity": "O 1s binding energy from the Fermi level, in eV", "methods_and_checks": ["Plane-wave PAW DFT in VASP 6.6.1, as the difference of total energies with and without a core hole, corrected on a surface for the hole's periodic images. Each functional takes the same structure, which r²SCAN+rVV10 in our DFT code relaxed, mostly from a learned potential's proposal. Each element's binding energies are tied to one measured line, so the functionals' agreement on their size shows little, and it's their changes between members that test them. The runs have a frozen core, and on our test molecules r²SCAN's 2p shifts of Al, Si, P and S were on average 6 to 7% larger than all-electron PySCF's, by up to 0.6 eV, and some metals' were off by as large a share or more. A small shift whose initial- and final-state parts nearly cancel can be off by a larger one. A member with unlike atoms of an element gives the sort that its note names. Unless the quantity names an element, that atom can be of another element from one member to the next, as the one that binds comes first. Outside metals each face has its own zero, its vacuum level, so a change of binding energy between faces includes that of their potentials, and spectra wouldn't show it as it stands. Members can differ in their site and coverage, and their own records have the known errors."], "members": [{"member": "bare Ru(0001)", "note": "1s of O, bonded to 3 Ru of the surface; its sort is unchecked against measurements", "r²SCAN": 530.22, "RPBE": 530.33, "PBEsol": 530.55}, {"member": "Ru(0001), with a quarter layer of O in hcp hollows (2×2)", "note": "1s of O, bonded to 3 Ru of the surface; its sort is unchecked against measurements", "r²SCAN": 529.97, "RPBE": 530.1, "PBEsol": 530.33}, {"member": "bare Mo(110)", "note": "1s of O, bonded to 3 Mo of the surface; its sort is unchecked against measurements", "r²SCAN": 530.16, "RPBE": 530.23, "PBEsol": 530.43}, {"member": "Mo(110), with half a layer of O in threefold hollows (2×1)", "note": "1s of O in O4Ru, bonded to Ru, and to 3 Mo of the surface; its sort is unchecked against measurements", "r²SCAN": 530.12, "RPBE": 530.24, "PBEsol": 530.47}, {"member": "bare W(110)", "note": "1s of O, bonded to 3 W of the surface; its own record has a doubt; its sort is unchecked against measurements", "r²SCAN": 530.42, "RPBE": 530.5, "PBEsol": 530.7}], "agreement": {"margin": 0.1, "all methods": {"on_each_member's_sign": {"agree": 5, "disagree": 0}, "on_each_pair's_order": {"agree": 6, "disagree": 0, "too_close_to_tell": 4}}, "RPBE against r²SCAN": {"on_each_member's_sign": {"agree": 5, "disagree": 0}, "on_each_pair's_order": {"agree": 7, "disagree": 0, "too_close_to_tell": 3}, "mean_difference": 0.102, "mean_absolute_difference_as_percent_of_the_mean_size": 0.0, "mean_absolute_difference_in_changes_between_members_as_percent_of_their_mean_size": 16.0}, "PBEsol against r²SCAN": {"on_each_member's_sign": {"agree": 5, "disagree": 0}, "on_each_pair's_order": {"agree": 6, "disagree": 0, "too_close_to_tell": 4}, "mean_difference": 0.318, "mean_absolute_difference_as_percent_of_the_mean_size": 0.1, "mean_absolute_difference_in_changes_between_members_as_percent_of_their_mean_size": 25.0}}}, {"quantity": "shift from free RuO4's O bonded to Ru, in eV", "methods_and_checks": ["Plane-wave PAW DFT in VASP 6.6.1, as the difference of total energies with and without a core hole, corrected on a surface for the hole's periodic images. Each functional takes the same structure, which r²SCAN+rVV10 in our DFT code relaxed, mostly from a learned potential's proposal. Each element's binding energies are tied to one measured line, so the functionals' agreement on their size shows little, and it's their changes between members that test them. The runs have a frozen core, and on our test molecules r²SCAN's 2p shifts of Al, Si, P and S were on average 6 to 7% larger than all-electron PySCF's, by up to 0.6 eV, and some metals' were off by as large a share or more. A small shift whose initial- and final-state parts nearly cancel can be off by a larger one. A member with unlike atoms of an element gives the sort that its note names. Unless the quantity names an element, that atom can be of another element from one member to the next, as the one that binds comes first. Outside metals each face has its own zero, its vacuum level, so a change of binding energy between faces includes that of their potentials, and spectra wouldn't show it as it stands. Members can differ in their site and coverage, and their own records have the known errors."], "members": [{"member": "bare Ru(0001)", "note": "1s of O, bonded to 3 Ru of the surface; counted from free RuO4's O bonded to Ru; its sort is unchecked against measurements", "r²SCAN": -4.05, "RPBE": -3.96, "PBEsol": -3.69}, {"member": "Ru(0001), with a quarter layer of O in hcp hollows (2×2)", "note": "1s of O, bonded to 3 Ru of the surface; counted from free RuO4's O bonded to Ru; its sort is unchecked against measurements", "r²SCAN": -4.14, "RPBE": -4.04, "PBEsol": -3.79}, {"member": "bare Mo(110)", "note": "1s of O, bonded to 3 Mo of the surface; counted from free RuO4's O bonded to Ru; its sort is unchecked against measurements", "r²SCAN": -4.53, "RPBE": -4.48, "PBEsol": -4.24}, {"member": "Mo(110), with half a layer of O in threefold hollows (2×1)", "note": "1s of O in O4Ru, bonded to Ru, and to 3 Mo of the surface; counted from free RuO4's O bonded to Ru; its sort is unchecked against measurements", "r²SCAN": -4.1, "RPBE": -4.02, "PBEsol": -3.79}, {"member": "bare W(110)", "note": "1s of O, bonded to 3 W of the surface; counted from free RuO4's O bonded to Ru; its own record has a doubt; its sort is unchecked against measurements", "r²SCAN": -3.98, "RPBE": -3.97, "PBEsol": -3.8}, {"member": "Si(100)-(2×1), with one H on each dimer atom", "note": "1s of O in O3Ru, bonded to Ru, and to 2 Si of the surface; counted from free RuO4's O bonded to Ru; its sort is unchecked against measurements", "r²SCAN": -3.04, "HSE06": -3.19, "PBEsol": -3.09}, {"member": "amorphous SiO₂ with 4.1 Si–CH₃ per nm²", "note": "1s of O in O4Ru, bonded to Ru, and to Si of the surface; counted from free RuO4's O bonded to Ru; its sort is unchecked against measurements", "r²SCAN": -2.34, "HSE06": -2.37, "PBEsol": -2.35}, {"member": "α-cristobalite SiO₂(101) with 2.4 OSiMe₃ and 2.4 OH per nm²", "note": "1s of O in O4Ru, bonded to Ru, and to C of the surface; counted from free RuO4's O bonded to Ru; its own record has a doubt; its sort is unchecked against measurements. Its energy was slow to settle, probably as electrons drifted into a level that the hole pulls down, so every functional's value may include some or all of that transfer.", "r²SCAN": -1.9, "HSE06": -1.94, "PBEsol": -1.91}], "agreement": {"margin": 0.1, "all methods": {"on_each_member's_sign": {"agree": 8, "disagree": 0}, "on_each_pair's_order": {"agree": 22, "disagree": 0, "too_close_to_tell": 6}}, "PBEsol against r²SCAN": {"on_each_member's_sign": {"agree": 8, "disagree": 0}, "on_each_pair's_order": {"agree": 22, "disagree": 0, "too_close_to_tell": 6}, "mean_difference": 0.177, "mean_absolute_difference_as_percent_of_the_mean_size": 5.6, "mean_absolute_difference_in_changes_between_members_as_percent_of_their_mean_size": 18.7}, "RPBE against r²SCAN": {"on_each_member's_sign": {"agree": 5, "disagree": 0}, "on_each_pair's_order": {"agree": 4, "disagree": 0, "too_close_to_tell": 6}, "mean_difference": 0.066, "mean_absolute_difference_as_percent_of_the_mean_size": 1.6, "mean_absolute_difference_in_changes_between_members_as_percent_of_their_mean_size": 18.5}, "HSE06 against r²SCAN": {"on_each_member's_sign": {"agree": 3, "disagree": 0}, "on_each_pair's_order": {"agree": 3, "disagree": 0}, "mean_difference": -0.0733, "mean_absolute_difference_as_percent_of_the_mean_size": 3.0, "mean_absolute_difference_in_changes_between_members_as_percent_of_their_mean_size": 10.5}}}, {"quantity": "shift from the substrate's own line, of a surface atom that the species has changed, in eV", "methods_and_checks": ["Plane-wave PAW DFT in VASP 6.6.1, as the difference of total energies with and without a core hole, corrected on a surface for the hole's periodic images. Each functional takes the same structure, which r²SCAN+rVV10 in our DFT code relaxed, mostly from a learned potential's proposal. Each element's binding energies are tied to one measured line, so the functionals' agreement on their size shows little, and it's their changes between members that test them. The runs have a frozen core, and on our test molecules r²SCAN's 2p shifts of Al, Si, P and S were on average 6 to 7% larger than all-electron PySCF's, by up to 0.6 eV, and some metals' were off by as large a share or more. A small shift whose initial- and final-state parts nearly cancel can be off by a larger one. A member with unlike atoms of an element gives the sort that its note names. Unless the quantity names an element, that atom can be of another element from one member to the next, as the one that binds comes first. Outside metals each face has its own zero, its vacuum level, so a change of binding energy between faces includes that of their potentials, and spectra wouldn't show it as it stands. Members can differ in their site and coverage, and their own records have the known errors."], "members": [{"member": "bare Ru(0001)", "note": "3d5/2 of surface Ru bonded to 9 Ru, and to O of the species; its sort is unchecked against measurements", "r²SCAN": 0.01, "RPBE": -0.01, "PBEsol": 0.0}, {"member": "Ru(0001), with a quarter layer of O in hcp hollows (2×2)", "note": "3d5/2 of surface Ru bonded to 9 Ru, and to O of the species; its sort is unchecked against measurements", "r²SCAN": -0.02, "RPBE": -0.03, "PBEsol": -0.02}, {"member": "bare Mo(110)", "note": "3d5/2 of surface Mo bonded to 10 Mo, and to O of the species; its sort is unchecked against measurements", "r²SCAN": 0.12, "RPBE": 0.08, "PBEsol": 0.08}, {"member": "Mo(110), with half a layer of O in threefold hollows (2×1)", "note": "3d5/2 of surface Mo bonded to O and 10 Mo, and to O of the species; its sort is unchecked against measurements", "r²SCAN": 0.37, "RPBE": 0.29, "PBEsol": 0.28}, {"member": "bare W(110)", "note": "4f7/2 of surface W bonded to 10 W, and to O of the species; its own record has a doubt; its sort is unchecked against measurements", "r²SCAN": -0.13, "RPBE": -0.13, "PBEsol": -0.13}, {"member": "Si(100)-(2×1), with one H on each dimer atom", "note": "2p3/2 of surface Si bonded to H and Si, and to 2 O of the species; its sort is unchecked against measurements", "r²SCAN": 1.81, "HSE06": 1.71, "PBEsol": 1.62}, {"member": "amorphous SiO₂ with 4.1 Si–CH₃ per nm²", "note": "2p3/2 of surface Si bonded to 3 O, and to O of the species; its sort is unchecked against measurements", "r²SCAN": -0.2, "HSE06": -0.17, "PBEsol": -0.17}, {"member": "α-cristobalite SiO₂(101) with 2.4 OSiMe₃ and 2.4 OH per nm²", "note": "2p3/2 of surface Si bonded to O and 2 C, and to O of the species; its sort is unchecked against measurements", "r²SCAN": -1.37, "HSE06": -1.36, "PBEsol": -1.23}], "agreement": {"margin": 0.1, "all methods": {"on_each_member's_sign": {"agree": 5, "disagree": 0, "too_close_to_tell": 3}, "on_each_pair's_order": {"agree": 23, "disagree": 0, "too_close_to_tell": 5}}, "PBEsol against r²SCAN": {"on_each_member's_sign": {"agree": 5, "disagree": 0, "too_close_to_tell": 3}, "on_each_pair's_order": {"agree": 24, "disagree": 0, "too_close_to_tell": 4}, "mean_difference": -0.02, "mean_absolute_difference_as_percent_of_the_mean_size": 12.4, "mean_absolute_difference_in_changes_between_members_as_percent_of_their_mean_size": 11.7}, "RPBE against r²SCAN": {"on_each_member's_sign": {"agree": 2, "disagree": 0, "too_close_to_tell": 3}, "on_each_pair's_order": {"agree": 7, "disagree": 0, "too_close_to_tell": 3}, "mean_difference": -0.03, "mean_absolute_difference_as_percent_of_the_mean_size": 23.1, "mean_absolute_difference_in_changes_between_members_as_percent_of_their_mean_size": 16.7}, "HSE06 against r²SCAN": {"on_each_member's_sign": {"agree": 3, "disagree": 0}, "on_each_pair's_order": {"agree": 3, "disagree": 0}, "mean_difference": -0.02, "mean_absolute_difference_as_percent_of_the_mean_size": 4.1, "mean_absolute_difference_in_changes_between_members_as_percent_of_their_mean_size": 4.1}}}, {"quantity": "Ru 3d5/2 binding energy from the clean face's vacuum level, in eV", "methods_and_checks": ["Plane-wave PAW DFT in VASP 6.6.1, as the difference of total energies with and without a core hole, corrected on a surface for the hole's periodic images. Each functional takes the same structure, which r²SCAN+rVV10 in our DFT code relaxed, mostly from a learned potential's proposal. Each element's binding energies are tied to one measured line, so the functionals' agreement on their size shows little, and it's their changes between members that test them. The runs have a frozen core, and on our test molecules r²SCAN's 2p shifts of Al, Si, P and S were on average 6 to 7% larger than all-electron PySCF's, by up to 0.6 eV, and some metals' were off by as large a share or more. A small shift whose initial- and final-state parts nearly cancel can be off by a larger one. A member with unlike atoms of an element gives the sort that its note names. Unless the quantity names an element, that atom can be of another element from one member to the next, as the one that binds comes first. Outside metals each face has its own zero, its vacuum level, so a change of binding energy between faces includes that of their potentials, and spectra wouldn't show it as it stands. Members can differ in their site and coverage, and their own records have the known errors."], "members": [{"member": "Si(100)-(2×1), with one H on each dimer atom", "note": "3d5/2 of Ru in O3Ru, bonded to 3 O, and to 2 Si of the surface; its own record has a doubt; its sort is unchecked against measurements. Its energy was slow to settle, probably as electrons drifted into a level that the hole pulls down, so every functional's value may include some or all of that transfer.", "r²SCAN": 284.45, "HSE06": 284.4, "PBEsol": 284.24}, {"member": "amorphous SiO₂ with 4.1 Si–CH₃ per nm²", "note": "3d5/2 of Ru in O4Ru, bonded to 4 O; its own record has a doubt; its sort is unchecked against measurements. Its energy was slow to settle, probably as electrons drifted into a level that the hole pulls down, so every functional's value may include some or all of that transfer. Its values, but for PBEsol's, are from a second start, which stops sooner, with less transfer of electrons, and where a transfer is real the first may be the better.", "r²SCAN": 291.33, "HSE06": 291.91, "PBEsol": 290.58}, {"member": "α-cristobalite SiO₂(101) with 2.4 OSiMe₃ and 2.4 OH per nm²", "note": "3d5/2 of Ru in O4Ru, bonded to 4 O; its own record has a doubt; its sort is unchecked against measurements. Its energy was slow to settle, probably as electrons drifted into a level that the hole pulls down, so every functional's value may include some or all of that transfer.", "r²SCAN": 290.9, "HSE06": 291.64, "PBEsol": 290.3}], "agreement": {"margin": 0.1, "all methods": {"on_each_member's_sign": {"agree": 3, "disagree": 0}, "on_each_pair's_order": {"agree": 3, "disagree": 0}}, "HSE06 against r²SCAN": {"on_each_member's_sign": {"agree": 3, "disagree": 0}, "on_each_pair's_order": {"agree": 3, "disagree": 0}, "mean_difference": 0.423, "mean_absolute_difference_as_percent_of_the_mean_size": 0.2, "mean_absolute_difference_in_changes_between_members_as_percent_of_their_mean_size": 11.5}, "PBEsol against r²SCAN": {"on_each_member's_sign": {"agree": 3, "disagree": 0}, "on_each_pair's_order": {"agree": 3, "disagree": 0}, "mean_difference": -0.52, "mean_absolute_difference_as_percent_of_the_mean_size": 0.2, "mean_absolute_difference_in_changes_between_members_as_percent_of_their_mean_size": 7.8}}}, {"quantity": "O 1s binding energy from the clean face's vacuum level, in eV", "methods_and_checks": ["Plane-wave PAW DFT in VASP 6.6.1, as the difference of total energies with and without a core hole, corrected on a surface for the hole's periodic images. Each functional takes the same structure, which r²SCAN+rVV10 in our DFT code relaxed, mostly from a learned potential's proposal. Each element's binding energies are tied to one measured line, so the functionals' agreement on their size shows little, and it's their changes between members that test them. The runs have a frozen core, and on our test molecules r²SCAN's 2p shifts of Al, Si, P and S were on average 6 to 7% larger than all-electron PySCF's, by up to 0.6 eV, and some metals' were off by as large a share or more. A small shift whose initial- and final-state parts nearly cancel can be off by a larger one. A member with unlike atoms of an element gives the sort that its note names. Unless the quantity names an element, that atom can be of another element from one member to the next, as the one that binds comes first. Outside metals each face has its own zero, its vacuum level, so a change of binding energy between faces includes that of their potentials, and spectra wouldn't show it as it stands. Members can differ in their site and coverage, and their own records have the known errors."], "members": [{"member": "Si(100)-(2×1), with one H on each dimer atom", "note": "1s of O in O3Ru, bonded to Ru, and to 2 Si of the surface; its sort is unchecked against measurements", "r²SCAN": 536.28, "HSE06": 536.19, "PBEsol": 536.33}, {"member": "amorphous SiO₂ with 4.1 Si–CH₃ per nm²", "note": "1s of O in O4Ru, bonded to Ru, and to Si of the surface; its sort is unchecked against measurements", "r²SCAN": 536.98, "HSE06": 537.01, "PBEsol": 537.07}, {"member": "α-cristobalite SiO₂(101) with 2.4 OSiMe₃ and 2.4 OH per nm²", "note": "1s of O in O4Ru, bonded to Ru, and to C of the surface; its own record has a doubt; its sort is unchecked against measurements. Its energy was slow to settle, probably as electrons drifted into a level that the hole pulls down, so every functional's value may include some or all of that transfer.", "HSE06": 537.44, "PBEsol": 537.5}]}]}